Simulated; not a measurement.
{"formula": "Sm4N2S3", "space_group": "C2/m", "property": "pair of antisites", "of": {"defect": "N and S on each other's sites", "charge": 0}, "method": {"name": "r²SCAN supercell, relaxed in a fixed cell", "program": "our DFT code", "known_error": "It wasn't checked against measurement; in our tests larger cells changed it by up to 0.52 eV, and may change it by more where the two atoms aren't neighbours or leave their sites."}, "notes": ["Two nearby atoms of unlike elements, from among N and S, were exchanged in a supercell of 63 atoms that repeats every 10.1 Å, and all atoms were relaxed in the fixed cell.", "Only the neutral defect was calculated, though in a crystal with a gap a charged one may cost less.", "An element's sites are numbered in the order in which the structure lists them.", "The remaining notes are on the crystal's structure and ground state.", "Sm is calculated as trivalent, with its 4f electrons held in the core, so their moment and levels are left out. Its PAW file is pslibrary's, regenerated with an added f projector that was set by agreement with VASP.", "Sm's empty 4f level may really lie below the conduction band, and narrow the gap.", "The gap in r²SCAN is typically 20 to 30% too narrow, by our tests."], "caution": "The crystal's structure or ground state is in some doubt; see the notes after the results.", "values": {"energy_to_exchange_two_nearby_atoms_eV": 1.71}, "structure": {"cell": {"a": 13.246, "b": 3.927, "c": 10.137, "beta": 128.82}, "sites": [["Sm", "4i", 0.2439, 0, 0.3529], ["Sm", "4i", 0.4367, 0, 0.1441], ["N", "4i", 0.3543, 0, 0.6397], ["S", "2a", 0, 0, 0], ["S", "4i", 0.1698, 0, 0.781]], "relaxed_in": "r²SCAN", "starting_structure": "a measured one from the Crystallography Open Database"}, "ground_state": {"method": "r²SCAN", "program": "our DFT code", "energy_above_hull_meV_per_atom": 0, "magnetic_order_without_4f_moments": "none"}, "notes_on_the_results": {"notes": ["The cheapest pair is N–S1 (3.48 Å), whose exchange takes 1.71 eV.", "The mean distance to the atoms that were nearest to each site goes from 2.32 to 2.67 Å with S on N's site (4 Sm, which end at 2.59 to 2.76 Å) and from 2.90 to 2.69 Å with N on S1's site (6 Sm, which end at 2.38 to 3.05 Å). Those atoms are each site's nearest before the swap, and needn't be so afterwards. The only distance that shortens by 0.4 Å or more, to under 3.6 Å, is N–Sm, from 2.87 to 2.38 Å. One Sm atom moves by 0.8 Å.", "The crystal's gap in r²SCAN is 1.56 eV, and the swap leaves no level deep in it, and no free electrons or holes.", "A learned potential (PET-OMat) gave DFT its first guesses, and found no other low minimum by pushing the atoms around this pair, leaving aside any in which it goes back. Also relaxed: N–S2 (3.98 Å), 0.21 eV higher; N–S2 (3.52 Å), 0.80 eV higher. The relaxation kept any symmetry that the pair has, which may be all that stops its atoms from going back.", "The remaining notes are on the crystal's structure and ground state.", "Learned potentials relaxed some other structures of this formula and put them higher, and DFT didn't calculate them, so one may still be lower."]}, "run_times": {"this_property": ["The learned potential PET-OMat, relaxations of a supercell with an antisite pair (63 atoms, 3 defect positions): 30 s on 16 vCPUs (AMD EPYC).", "Our DFT code, r²SCAN relaxation in a fixed cell, 4 runs (63 atoms, 6 k-points): from 25 s (5 steps) to 58 s (4 steps) on 16 vCPUs (Intel Xeon), summing to 2.6 min.", "Our DFT code, r²SCAN single point, 7 runs (63 atoms): from 38 s (6 k-points, spin-polarised) to 54 s (12 k-points) on 16 vCPUs (Intel Xeon), summing to 5.5 min.", "Our DFT code, r²SCAN single point, 2 runs (9 atoms): 8 s (42 k-points) and 13 s (84 k-points) on 4 vCPUs (Intel Xeon).", "Together these used 2.3 vCPU-hours.", "Its runs, timed or not, include those on the perfect crystal."]}}